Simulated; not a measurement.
{"formula": "LiPd2Ge", "space_group": "Fm-3m", "property": "the elastic constants, and the bulk, shear and Young's moduli, in HSE06+D3", "method": {"name": "small strains in HSE06, starting from the crystal as relaxed in HSE06+D3", "program": "dft", "run_in": "HSE06+D3", "as_run": ["The DFT code strained the relaxed crystal in HSE06+D3. Its stresses are corrected for a coarse k-mesh by runs of r²SCAN+rVV10. r²SCAN+rVV10 has next to no gap there, so a second coarse mesh checks that correction."], "in_general": "The crystal is relaxed in HSE06, with D3 dispersion if its ground state is in HSE06+D3 or has layers, chains or molecules, and strained slightly along each independent direction, in its magnetic order. Each cell's atoms are relaxed on a coarse k-mesh, and r²SCAN's change of stress on a fine one corrects for that, except in magnetic, correlated or nearly gapless insulators. The moduli are Hill's means at 0 K. The DFT code relaxes the crystal and each strained cell's atoms, and gives the stresses. Our own scripts combine them and fit the constants.", "caveats": ["Those differ slightly, which adds to the error of any difference between the runs, and can by itself fail a check."]}, "notes": ["The DFT code strained the relaxed crystal in HSE06+D3. Its stresses are corrected for a coarse k-mesh by runs of r²SCAN+rVV10. r²SCAN+rVV10 has next to no gap there, so a second coarse mesh checks that correction."], "caution": "Some of these results are doubtful; see the notes after them.", "structure": {"cell": {"a": 5.906}, "sites": [["Li", "4a", 0, 0, 0], ["Pd", "8c", 0.25, 0.25, 0.25], ["Ge", "4b", 0.5, 0.5, 0.5]], "relaxed_in": "HSE06+D3", "starting_structure": "a calculated one from the Materials Project"}, "values": {"bulk_modulus_in_HSE06+D3_in_GPa": 161, "shear_modulus_in_HSE06+D3_in_GPa": 49, "Young's_modulus_in_HSE06+D3_in_GPa": 133}, "notes_on_the_results": {"notes": ["Elastic constants in GPa (atoms relaxed under strains of about 2%): C₁₁ = 185, C₁₂ = 148, C₄₄ = 91.3.", "A polycrystal, by Hill's mean: bulk modulus 161 GPa, shear modulus 48.7 GPa, Young's modulus 133 GPa, Poisson's ratio 0.36. The crystal is so anisotropic that the mean is only a rough guide, since Reuss's and Voigt's bounds put the shear modulus between 35.3 and 62.1 GPa.", "With 729 k-points on the coarse mesh in place of 432, the bulk and shear moduli are 160 and 45.2 GPa, and single strains' stiffnesses move by up to 17%.", "Held at HSE06+D3's lattice and not its own, and with its atoms relaxed, r²SCAN+rVV10 gives a bulk modulus of 179 GPa and a shear modulus of 42.3 GPa."], "on_the_method": {"caveats": ["With 729 k-points on the coarse mesh in place of 432, the bulk and shear moduli are 160 and 45.2 GPa, and single strains' stiffnesses move by up to 17%."]}}, "run_times": {"this_calculation": ["r²SCAN+rVV10 relaxation in a fixed cell for the elastic constants, 3 runs (4 atoms, 18×18×18 k-mesh): from 6 s (1 step) to 27 s (3 steps) on 16 vCPUs (AMD EPYC), summing to 57 s.", "HSE06+D3 relaxation in a fixed cell for the elastic constants, 2 runs (4 atoms, 432 k-points): 46 s (2 steps) and 65 s (3 steps) on 16 vCPUs (AMD EPYC).", "r²SCAN+rVV10 single point for the elastic constants, 4 runs (4 atoms): from 6 s to 9 s (both of those: 9×9×9 k-mesh) on 4 vCPUs, summing to 30 s.", "r²SCAN+rVV10 single point for the elastic constants, 2 runs (4 atoms, 18×18×18 k-mesh): 8 to 10 s each on 16 vCPUs.", "HSE06+D3 single point for the elastic constants, 2 runs (4 atoms, 9×9×9 k-mesh): 46 to 93 s each on 16 vCPUs.", "Together these used 89 vCPU-minutes."]}}